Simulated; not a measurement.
{"formula": "LiCaAlF6", "space_group": "P-31c", "property": "relaxed structure and ground state", "method": {"name": "r²SCAN+D3", "program": "dft", "in_general": "The crystal is relaxed with density functional theory in a plane-wave PAW code, using r²SCAN+D3, with spin. That is r²SCAN, a meta-GGA functional, with the D3(BJ) correction for dispersion forces. DFT starts from a learned potential's guess (PET-MAD or PET-OMat) where that lies near the starting structure, and from the starting structure too where the guess goes far. A few collinear magnetic orders are tried wherever a moment survives, and the relaxation keeps the starting symmetry unless such an order lowers it. All this is at 0 K, for perfectly ordered crystals, without zero-point energy, spin–orbit coupling or a Hubbard U. D3 adds an attraction between pairs of atoms, whose strength goes by their elements and their numbers of neighbours. It is used with Becke–Johnson damping and without its three-body term. D4 has one, but its pair terms differ too, since they depend on charges and have other fitted numbers. In the binding between layers, chains or molecules, that difference outweighed the triples in about half of 38 crystals that we compared. For some elements the pairs' strength can change abruptly with the number of neighbours, which put steps of up to 75 meV per atom in the energies of their measured crystals as we scaled the cells. Such steps turned up with Cr, Mn, Fe, Co, Ni, Ge, Mo, Tc, Ru, Pd, In, Sn, W, Re, Tl and Pb, though seldom with some of them."}, "values": {"volume_Å3_per_atom": 11.42, "density_g_per_cm3": 3.04, "formation_energy_eV_per_atom": -3.89, "band_gap_eV": 8.89, "least_direct_gap_eV": 8.93, "magnetic_order": "none"}, "structure": {"cell": {"a": 4.968, "c": 9.614}, "sites": [["Li", "2c", "1/3", "2/3", 0.25], ["Ca", "2b", 0, 0, 0], ["Al", "2d", "2/3", "1/3", 0.25], ["F", "12i", 0.0274, 0.3754, 0.6431]], "relaxed_in": "r²SCAN+D3", "starting_structure": "a measured one from the Crystallography Open Database", "before_relaxation": {"space_group": "P-31c", "cell": {"a": 5.007, "c": 9.642}, "sites": [["Li", "2c", "1/3", "2/3", 0.25], ["Ca", "2b", 0, 0, 0], ["Al", "2d", "2/3", "1/3", 0.25], ["F", "12i", 0.0311, 0.3769, 0.6434]]}}, "measured": ["Measured at an unlisted temperature: a = 5.007 Å and c = 9.642 Å (Crystallography Reports 38, 446, 1993; COD 9012618). The relaxed volume is 1.8% smaller. In the measured cell, the relaxed fractional coordinates put every atom within 0.02 Å of its measured place."], "notes_on_the_results": {"notes": ["Relaxed LiCaAlF₆: space group P-31c, 18 atoms in the primitive cell, 11.42 Å³ per atom, 3.04 g/cm³", "Neighbours: Li has 6 F at 1.98 Å [LiF₆ octahedron, angles 77 to 96°]. Ca has 6 F at 2.27 Å [CaF₆ octahedron, angles 87 to 93°]. Al has 6 F at 1.81 Å [AlF₆ octahedron]. F has 1 Al at 1.81 Å, 1 Li at 1.98 Å and 1 Ca at 2.27 Å. The shortest Li–Al distance is 2.87 Å, Li–Ca 3.74 Å and Ca–Al 3.74 Å.", "Formation energy: −3.890 eV per atom, from bcc Li (space group Im-3m), fcc Ca (space group Fm-3m), fcc Al (space group Fm-3m) and F₂ molecules.", "Magnetism: no moments survive from a start with parallel spins.", "Band gap (r²SCAN+D3): 8.89 eV, indirect, from a point near k = (0.24, 0.19, 0.04) to Γ. The least direct gap is 8.93 eV, at Γ. Here k is in the reciprocal axes of the conventional cell."]}, "run_times": {"this_calculation": ["r²SCAN+D3 single point, 2 runs (18 atoms): 7 s (48 k-points, spin-polarised) and 15 s (256 k-points) on 4 vCPUs.", "r²SCAN+D3 relaxation (18 atoms, 48 k-points, 5 steps): 7 s on 4 vCPUs (AMD EPYC).", "r²SCAN+D3 single point with band energies, 2 runs (18 atoms, 48 k-points): 11 s (bands at 22 k-points) and 19 s (bands at 55 k-points) on 4 vCPUs (Intel Xeon).", "s-dftd3, D3 dispersion energies at several volumes (18 atoms): 1 s on 4 vCPUs (AMD EPYC).", "Together these used 4.0 vCPU-minutes."]}}